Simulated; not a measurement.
{"formula": "LaAs", "space_group": "Fm-3m", "property": "Seebeck coefficient against doping and temperature", "of": {"carriers": "electrons"}, "method": {"name": "Boltzmann equation at a constant relaxation time, on r²SCAN's bands with spin–orbit coupling and without rVV10", "program": "The DFT code and BoltzTraP2 26.3.1", "known_error": "In our tests on six undoped semimetals at 300 K, it had the wrong sign in four, and missed the measured coefficients by 9 to 177 μV/K. In later tests with the DFT code on ScAs and WSi₂, whose bands overlap by over 1 eV, it had the right signs, and missed their small coefficients by up to 7 μV/K. In our tests on 18 doped crystals with gaps under 1 eV in r²SCAN, it missed 76 measured coefficients by 24 μV/K in the median, and nine in ten by under 100."}, "notes": ["BoltzTraP2 interpolated the bands from 176 k-points that symmetry leaves distinct, and misses further points near the edges by about 1 meV.", "Each mass is that of one parabolic band with as many electrons and the same conductivity or Seebeck coefficient. Those are of the electrons alone, and count the undoped crystal's own among them.", "While one sign of carrier conducts, the coefficient depends on how the relaxation time changes with energy, and not on its length. The second set of values has scattering in proportion to the density of states, which in doped crystals missed measurements by more, nearly always falling short, and sometimes had the wrong sign. Among undoped semimetals it had the measured sign in CoSi, NbP, NbAs, TaAs and ScAs, but on r²SCAN's bands not in Fe₂VAl.", "Doping only moves the Fermi level in the static crystal's bands, which is crude at 10²¹ per cm³. Phonon drag and polarons are left out, and whether the crystal can be so doped or so heated isn't calculated."], "caution": "Some of these results are doubtful; see the notes after them.", "values": {"net_doping_per_cm3": [1e+18, 1e+19, 1e+20, 1e+21], "seebeck_coefficient_microvolt_per_K": {"300 K": [-63, -85, -69, -22], "600 K": [-60, -73, -110, -44], "900 K": [-44, -53, -106, -66]}, "seebeck_coefficient_with_scattering_by_density_of_states_microvolt_per_K": {"300 K": [-64, -69, -30, -6], "600 K": [-62, -65, -57, -13], "900 K": [-63, -64, -65, -21]}, "conductivity_over_relaxation_time_1e18_per_ohm_m_s": {"300 K": [3.6, 4.1, 14, 81], "600 K": [7.2, 7.6, 14, 80], "900 K": [12, 13, 17, 79]}, "undoped_seebeck_coefficient_microvolt_per_K": {"300 K": -60, "600 K": -58, "900 K": -43}, "undoped_seebeck_coefficient_with_scattering_by_density_of_states_microvolt_per_K": {"300 K": -63, "600 K": -61, "900 K": -63}, "undoped_conductivity_over_relaxation_time_1e18_per_ohm_m_s": {"300 K": 3.5, "600 K": 7.2, "900 K": 12}, "undoped_carriers_of_each_sign_per_cm3": {"300 K": 1.4e+19, "600 K": 3.4e+19, "900 K": 6.7e+19}, "fermi_level_above_the_conduction_band_bottom_eV": {"300 K": [0.03, 0.04, 0.14, 0.49], "600 K": [0.03, 0.04, 0.13, 0.48], "900 K": [0.04, 0.05, 0.11, 0.47]}, "conductivity_mass_in_electron_masses": {"300 K": [0.16, 0.16, 0.2, 0.35], "600 K": [0.2, 0.2, 0.22, 0.35], "900 K": [0.23, 0.23, 0.25, 0.36]}, "seebeck_mass_in_electron_masses": {"300 K": [0.46, 0.46, 0.52, 0.74], "600 K": [0.51, 0.51, 0.55, 0.74], "900 K": [0.56, 0.57, 0.59, 0.75]}, "highest_power_factor_over_relaxation_time_1e10_W_per_m_K2_s": {"300 K": 6.8, "600 K": 20, "900 K": 36}, "doping_at_that_power_factor_per_cm3": {"300 K": 7e+19, "600 K": 2e+20, "900 K": 5e+20}, "seebeck_coefficient_at_that_power_factor_microvolt_per_K": {"300 K": -81, "600 K": -89, "900 K": -90}, "with_a_coefficient_of_at_least_100_microvolt_per_K": {"highest_power_factor_over_relaxation_time_1e10_W_per_m_K2_s": {"600 K": 19, "900 K": 35}, "doping_at_that_power_factor_per_cm3": {"600 K": 2e+20, "900 K": 3e+20}, "seebeck_coefficient_at_that_power_factor_microvolt_per_K": {"600 K": -100, "900 K": -101}}, "overlap_of_these_bands_eV": 0.04}, "structure": {"cell": {"a": 6.176}, "sites": [["La", "4a", 0, 0, 0], ["As", "4b", 0.5, 0.5, 0.5]], "relaxed_in": "r²SCAN+rVV10", "starting_structure": "a measured one from the Crystallography Open Database"}, "ground_state": {"method": "r²SCAN+rVV10", "program": "dft", "energy_above_hull_meV_per_atom": 0, "magnetic_order": "none"}, "notes_on_the_results": {"notes": ["The undoped crystal's own electrons and holes change the coefficient by 10 μV/K or more up to 10¹⁹ per cm³ at 300 K, up to 10²⁰ at 600 K and up to 10²⁰ at 900 K, and the second set's often at heavier doping and lower temperature too. Those values hang on the overlap, and on giving electrons and holes the same relaxation time. r²SCAN can close a real gap. HSE06 gives these bands no gap.", "The bands have an overlap of 0.04 eV, against a gap of 0.05 eV without spin–orbit coupling. A narrow gap or an overlap can change much with the method, and these results with it. r²SCAN puts empty f bands too low and filled ones too high, so these results would be unreliable if the narrow f bands of La lay near a band edge, which this calculation doesn't tell.", "Within 0.3 eV of their bottom, the conduction bands have minima at X (3 valleys). Valleys with a barrier of under 15 meV between them count as one.", "If the real crystal has a gap, even HSE06 may leave it too narrow or closed, since the structure was relaxed without one, which can move the bonds that set it.", "The undoped values hang on the overlap, and the coefficient above all on the assumption that electrons and holes have the same relaxation time.", "The highest power factor is sought among the dopings of 10¹⁷ to 10²¹ per cm³ that give the coefficient the carriers' own sign, and leave the Fermi level within 0.5 eV of the overlap. At 300, 600 and 900 K its coefficient is under 100 μV/K in size, so the carriers' own conduction of heat would leave a poor thermoelectric.", "The remaining notes are on the crystal's structure and ground state.", "The ground state's bands, in r²SCAN+rVV10, touch or overlap only slightly, and that functional can close a real gap."]}, "run_times": {"this_property": ["r²SCAN single point, 2 runs (2 atoms): 4 s (6×6×6 k-mesh) and 9 s (15×15×15 k-mesh) on 4 vCPUs (AMD EPYC).", "r²SCAN single point with band energies, 3 runs (2 atoms, 9×9×9 k-mesh): from 5 s (bands at 3 k-points) to 8 s (bands at 133 k-points) on 4 vCPUs (AMD EPYC), summing to 19 s.", "r²SCAN+SOC single point with band energies, 4 runs (2 atoms, 1,024 k-points): from 10 s (bands at 35 k-points) to 11 s (bands at 66 k-points) on 4 vCPUs (AMD EPYC), summing to 41 s.", "BoltzTraP2, band interpolation and Boltzmann transport (2 atoms, 4 bands, 176 irreducible k-points): 20 s on 4 vCPUs (AMD EPYC).", "BoltzTraP2, band interpolation and search for valleys (2 atoms, 4 bands, 176 irreducible k-points): 21 s on 4 vCPUs (AMD EPYC).", "Together these used 7.6 vCPU-minutes."]}}